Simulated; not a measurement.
{"formula": "Cs2Cd2Te2S", "space_group": "C2/m", "property": "refractive index and optical absorption", "method": {"name": "r²SCAN+rVV10 by independent particles, moved to HSE06's gap, without excitons, local fields, phonons or spin–orbit coupling", "program": "dft", "known_error": "In our tests on 54 crystals with direct gaps over 1.2 eV, it missed the refractive index measured below the gap by 3% on average, while Abbe numbers were about a quarter too high, and absorption near the edge was often only half the measured."}, "notes": ["If p, d or f levels of Te form a band edge, spin–orbit coupling mixes them, which can shrink the spread between polarisations.", "The onsets share the error of HSE06's gap. In our tests on 150 semiconductors to which it gave 1 to 4 eV, HSE06 missed the measured gap by 0.3 eV on average, and was up to about 1 eV too narrow in ionic ones.", "The remaining notes are on the crystal's structure and ground state.", "The gap in r²SCAN+rVV10 is typically 20 to 30% too narrow, by our tests.", "With spin–orbit coupling a gap in r²SCAN+rVV10 is usually too narrow, so it needn't be nearer the real one than the gap without."], "caution": "Some of these results are doubtful; see the notes after them.", "values": {"refractive_index_at_long_wavelengths": 2.31, "electronic_permittivity": 5.34, "refractive_index_at_589_nm": 2.52, "refractive_index_at_589_nm_by_polarisation": {"at 18° from c": 2.45, "at 13° from a": 2.48, "along b": 2.62}, "birefringence_at_long_wavelengths": 0.098, "birefringence_at_589_nm": 0.173, "abbe_number": null, "onset_of_direct_absorption_at_1_per_μm_eV": 2.61, "onset_above_band_gap_eV": 0.1, "onset_of_direct_absorption_at_10_per_μm_eV": 2.98, "direct_absorption_at_589_nm_per_μm": 0, "efficiency_of_an_ideal_solar_cell_0.5_μm_thick_by_direct_absorption_percent": 10.6}, "structure": {"cell": {"a": 14.638, "b": 4.642, "c": 8.9, "beta": 121.45}, "sites": [["Cs", "4i", 0.4448, 0, 0.6827], ["Cd", "4i", 0.188, 0, 0.0717], ["Te", "4i", 0.1898, 0, 0.7424], ["S", "2a", 0, 0, 0]], "relaxed_in": "r²SCAN+rVV10", "starting_structure": "a calculated one from the Alexandria database"}, "ground_state": {"method": "r²SCAN+rVV10", "program": "dft", "energy_above_hull_meV_per_atom": 8, "magnetic_order": "none"}, "notes_on_the_results": {"notes": ["Every transition is moved up by 0.43 eV, which makes the least direct gap 2.51 eV, as in HSE06. That is also its band gap.", "The transition across r²SCAN+rVV10's least direct gap, at Γ, is allowed: its Kane energy 2|p|²/m is 2.51 eV, as a mean over polarisations.", "Some polarisation reaches 1 per μm at 2.52 eV, and at 2.71 eV all of them do, a spread of 0.19 eV. The first polarisation lies along b and the last nearly perpendicular to the bc plane, 90° apart.", "Up to 10 eV, the mean ε₂, smoothed by 0.1 eV, has a peak of 9.2 at 5.4 eV.", "The mean index rises by 0.2678 from 656 to 486 nm, for an Abbe number of 5.7, which doesn't count, since the crystal absorbs at or near those wavelengths.", "Sunlight (AM1.5G) offers 6.1 mA/cm² above the band gap of 2.51 eV, of which a film 500 nm thick on a mirror, with no reflection at its front, absorbs 5.2. With only the radiative loss of a perfect absorber with that gap, a film's efficiency would be 10.6%.", "Spin–orbit coupling, which is left out, narrows the least direct gap by 0.18 eV, and may move the onsets by as much."]}, "run_times": {"this_property": ["HSE06 single point with band energies (7 atoms, 45 k-points, bands at 7 k-points): 22 s on 16 vCPUs (Intel Xeon).", "r²SCAN+rVV10 single point with independent-particle optics (7 atoms, 72 k-points, 36-point k-mesh for the optics, 93 bands, k·p interpolation between the k-points): 43 s on 4 vCPUs (AMD EPYC).", "r²SCAN+rVV10 single point with independent-particle optics (7 atoms, 72 k-points, 1 k-point for the optics, 16 empty bands): 24 s on 4 vCPUs (AMD EPYC).", "Together these used 10 vCPU-minutes."]}}